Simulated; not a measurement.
{"formula": "Y3Au4Ge2Si2", "space_group": "Immm", "property": "relaxed structure and formation energy", "method": {"name": "r²SCAN", "program": "our DFT code", "known_error": "On alloys and other crystals with few anions or none in our tests, it missed measured formation enthalpies by 0.05 eV per atom and volumes by 1.5% on average. Its competing phases and elements may have used any of our builds. Put on one zero, their energies agreed within 0.13 meV per atom in nine of ten, but about one magnetic run in fifty ended in another state."}, "notes": ["A learned potential took the relaxation's first steps, and DFT finished it. No distortion of lower symmetry was looked for, except any that an order of spins or orbitals brings, so the crystal may be unstable against one.", "The values with spin–orbit coupling rest on a further run, with no atom moved. All the others leave it out. In our tests on six compounds, our DFT code and VASP differed by 0.01 eV per atom on average in the coupling's effect on the formation energy.", "The hull is built from a list of measured and predicted phases of these elements, in the same method. Most of those were relaxed by a learned potential and then loosely by DFT, which in a few left the potential's cell as it was.", "In our tests the cohesive energies of 22 transition metals missed by 0.4 eV per atom on average, and a compound carries its elements' errors in proportion.", "The states at the Fermi level are averaged over about 0.1 eV.", "A label such as Y1 counts that element's sites, in the structure's order.", "The formation energy is relative to hcp Y (ferromagnetic in r²SCAN, unlike the real metal; the moments lower that metal by about 40 meV per Y atom), fcc Au, diamond Ge and diamond Si.", "Our list of phases has no other structure of this formula, so none was compared."], "structure": {"cell": {"a": 4.282, "b": 6.934, "c": 14.396}, "sites": [["Y", "2a", 0, 0, 0], ["Y", "4j", 0.5, 0, 0.3737], ["Au", "8l", 0, 0.2992, 0.3284], ["Ge", "4h", 0, 0.1857, 0.5], ["Si", "4i", 0, 0, 0.2163]], "relaxed_in": "r²SCAN", "before_relaxation": {"source": "a calculated one from the Open Quantum Materials Database", "space_group": "Immm", "cell": {"a": 4.301, "b": 7.003, "c": 14.498}, "sites": [["Y", "2a", 0, 0, 0], ["Y", "4j", 0.5, 0, 0.3745], ["Au", "8l", 0, 0.2986, 0.3283], ["Ge", "4h", 0, 0.1861, 0.5], ["Si", "4i", 0, 0, 0.2166]]}}, "values": {"formation_energy_eV_per_atom": -0.748, "energy_above_hull_meV_per_atom": 33, "cohesive_energy_eV_per_atom": 4.67, "band_gap_eV": 0.0, "states_at_fermi_level_per_eV_per_atom": 0.17, "unenhanced_sommerfeld_coefficient_mJ_per_K2_per_mol_of_atoms": 0.4, "density_g_per_cm3": 9.76, "volume_Å3_per_atom": 19.43, "magnetic_order": "none", "formation_energy_with_spin_orbit_eV_per_atom": -0.767, "band_gap_with_spin_orbit_eV": 0.0, "states_at_fermi_level_with_spin_orbit_per_eV_per_atom": 0.17, "dimensions_of_bonding": 3, "is_polar": false, "nearest_neighbours_Å": {"Ge–Ge": 2.58, "Au–Ge": 2.59, "Au–Si": 2.63, "Y–Au": 3.05, "Y–Ge": 3.06}, "neighbours": {"Y1": "4 Ge at 3.06 Å, 2 Si at 3.11 Å and 8 Au at 3.55 Å", "Y2": "6 Au (4 at 3.05 and 2 at 3.22 Å), 4 Ge at 3.09 Å, 2 Si at 3.12 Å and 1 Y at 3.64 Å [2 more Si at 3.70 Å]", "Au": "1 Ge at 2.59 Å, 3 Si at 2.63 Å, 1 Au at 2.79 Å and 5 Y (2 at 3.05, 1 at 3.22 and 2 at 3.55 Å) [2 more Au at 3.18 Å]", "Ge": "1 Ge at 2.58 Å, 2 Au at 2.59 Å and 6 Y (2 at 3.06 and 4 at 3.09 Å)", "Si": "6 Au at 2.63 Å and 3 Y (1 at 3.11 and 2 at 3.12 Å) [2 more Y at 3.70 Å]"}, "lowest_mixture_of_other_formulas": [{"formula": "YAuGe", "space_group": "P6_3mc", "share_of_atoms": 0.364, "formation_energy_eV_per_atom": -0.919, "structure_is_from": "the Materials Project"}, {"formula": "Y3Au4Si4", "space_group": "Immm", "share_of_atoms": 0.333, "formation_energy_eV_per_atom": -0.793, "structure_is_from": "OQMD"}, {"formula": "YAu2Si", "space_group": "Pnma", "share_of_atoms": 0.242, "formation_energy_eV_per_atom": -0.753, "structure_is_by_analogy": true}, {"formula": "Ge", "share_of_atoms": 0.061}], "energy_above_that_mixture_meV_per_atom": 33}, "notes_on_the_results": {"notes": ["No lower state came from starting with parallel spins."]}, "run_times": {"relaxation_and_ground_state": ["The learned potential PET-MAD, first guess at the structure, which DFT may not use (11 atoms): 13 s on 4 vCPUs (AMD EPYC).", "Our DFT code, r²SCAN single point, 5 runs (11 atoms): from 11 s (160 k-points, light settings) to 22 s (432 k-points) on 4 vCPUs (AMD EPYC), summing to 88 s.", "Our DFT code, r²SCAN relaxation (11 atoms, 192 k-points, 5 steps): 11 s on 16 vCPUs (AMD EPYC).", "Our DFT code, r²SCAN single point with band energies (11 atoms, 240 k-points, bands at 171 k-points): 15 s on 16 vCPUs (AMD EPYC).", "Our DFT code, r²SCAN single point with density of states (11 atoms, 135 k-points, 1,080-point k-mesh for the density of states): 12 s on 16 vCPUs (AMD EPYC).", "Our DFT code, r²SCAN+SOC single point with density of states (11 atoms, 135 k-points, 1,080-point k-mesh for the density of states): 36 s on 16 vCPUs (AMD EPYC).", "Together these used 26 vCPU-minutes."]}}